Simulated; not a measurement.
{"formula": "Bi2Te3", "space_group": "R-3m", "property": "an insulator's onset of absorption, refractive index and limiting solar efficiency", "method": {"name": "an absorption spectrum, starting from the crystal as relaxed in r²SCAN+rVV10", "program": "dft", "settings": {"gap": "own", "wavelength": 589, "thickness": 500}, "run_in": "r²SCAN+rVV10", "by_quantity": ["optical gap: r²SCAN+rVV10 with independent particles and r²SCAN+rVV10's gap, where absorption reaches 1 per μm", "birefringence: r²SCAN+rVV10 with independent particles and r²SCAN+rVV10's gap, at long wavelengths; in size", "electronic permittivity: r²SCAN+rVV10 with independent particles and r²SCAN+rVV10's gap; a mean over directions", "refractive index: r²SCAN+rVV10 with independent particles and r²SCAN+rVV10's gap, at long wavelengths; a mean over directions"], "in_general": "Direct transitions are summed as independent particles, usually on r²SCAN's bands, and all are moved by one shift, to the chosen method's least direct gap. Excitons, local fields, phonons and spin–orbit coupling are left out. Abbe numbers are typically a quarter too high, and absorption near the edge is often only half the measured. The DFT code gives the shifted dielectric function and the gap's transitions, from few k-points, since it interpolates by k·p theory. Our own scripts work out the absorption, indices, Kane energy and a film's limiting efficiency under NREL's ASTM G173 spectrum."}, "structure": {"cell": {"a": 4.393, "c": 31.47}, "sites": [["Bi", "6c", 0, 0, 0.3982], ["Te", "3a", 0, 0, 0], ["Te", "6c", 0, 0, 0.2141]], "relaxed_in": "r²SCAN+rVV10", "starting_structure": "a measured one from the Crystallography Open Database"}, "values": {"photon_energy_at_which_absorption_reaches_1_per_μm_in_eV": 0.94, "height_of_the_onset_of_absorption_above_the_band_gap_in_eV": 0.24, "Kane_energy_of_the_transition_across_the_least_direct_gap_in_eV": 0.53, "spread_of_the_onset_of_absorption_between_polarisations_in_eV": 0.02, "absorption_coefficient_at_589_nm_in_per_μm": 102.5, "limiting_solar_efficiency_of_a_film_500_nm_thick_in_%": 19.8, "refractive_index_at_589_nm": 6.4, "refractive_index_at_589_nm_if_that_lies_below_the_direct_gap": null, "long-wave_refractive_index_by_independent_particles": 5.14, "electronic_permittivity_by_independent_particles": 26.46, "birefringence_at_589_nm": 1.247, "birefringence_at_589_nm_if_that_lies_below_the_direct_gap": null, "long-wave_birefringence_by_independent_particles": 0.26, "Abbe_number": null}, "notes_on_the_results": {"notes": ["Optical spectrum by independent particles, in the DFT code with r²SCAN+rVV10, without excitons, local fields, phonons or spin–orbit coupling. The least direct gap is the same as in r²SCAN+rVV10, 0.70 eV. That is also its band gap.", "The transition across r²SCAN+rVV10's least direct gap, at Γ, is weak: its Kane energy 2|p|²/m is 0.53 eV, as a mean over polarisations (0.00 across c and 1.6 along c). The first one at that point whose mean Kane energy is 1 eV or more lies 0.34 eV higher.", "Averaged over polarisations, absorption reaches 1 per μm (10⁴ cm⁻¹) at 0.94 eV, which is 0.24 eV above the band gap of 0.70 eV, and 10 per μm at 1.27 eV. At 589 nm (2.10 eV) it is 103 per μm.", "The polarisations' onsets lie close together: their spread, from where one reaches 1 per μm to where all do, is 0.02 eV.", "Up to 8 eV, the mean ε₂ has peaks of 61 at 2.2 eV and 6.1 at 7.2 eV.", "With the ions held, the mean permittivity is 26.46 in the static limit, for a long-wave index of 5.14 and a birefringence of 0.260. At 589 nm the mean refractive index is 6.40 (6.03 across c and 7.27 along c), with a birefringence of 1.247. That photon's energy lies above the direct gap, so the index there is the real part of a complex one, and can change fast with the wavelength. The mean index doesn't rise from 656 nm to 486, where it is 6.97 and 3.90, so it has no Abbe number.", "Sunlight (AM1.5G) offers 60.8 mA/cm² above the band gap of 0.70 eV, of which a film 500 nm thick on a mirror, with no reflection at its front, absorbs 51.7. With only the radiative loss of a perfect absorber with that gap, the film's efficiency would be 19.8%.", "Local fields would lower the index and the absorption most for light polarised perpendicular to its layers. With Bi, spin–orbit coupling could lower the edge by anything from almost nothing to about 1.2 eV, depending on which states form it, and any change that the coupling has been found to make in this crystal's gap is a guide to how much. If p, d or f levels of Bi and Te form a band edge, spin–orbit coupling mixes them, which can brighten a weak or forbidden transition, though not one that parity forbids."]}, "run_times": {"this_calculation": ["r²SCAN+rVV10 single point with independent-particle optics, 2 runs (5 atoms, 242 k-points): 31 s (1 k-point for the optics, 10 empty bands) and 3.3 min (31 empty bands) on 4 vCPUs (Intel Xeon)."]}}